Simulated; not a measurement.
{"series": "Core levels after adsorption of the compounds MCl4 on amorphous SiO₂ with 4.1 F per nm²", "what_changes": "the central atom M", "about": "These values are gathered from the members' own records, and the series may have further members that aren't given here. A pair of members is compared in the methods that have both. The methods disagree on it if two put it in opposite orders, each by more than any stated margin, and it's otherwise too close to tell if one is within that margin. Signs are counted likewise. A percentage is null where the mean size is within the margin. Agreement between methods doesn't show that they're right.", "quantities": [{"quantity": "shift of the named atom's line from the free molecule's, in eV", "methods_and_checks": ["Plane-wave PAW DFT in VASP 6.6.1, as the difference of total energies with and without a core hole, corrected on a surface for the hole's periodic images. Each functional takes the same structure, which r²SCAN+rVV10 in our DFT code relaxed, mostly from a learned potential's proposal. Each element's binding energies are tied to one measured line, so the functionals' agreement on their size shows little, and it's their changes between members that test them. The runs have a frozen core, and on our test molecules r²SCAN's 2p shifts of Al, Si, P and S were on average 6 to 7% larger than all-electron PySCF's, by up to 0.6 eV, and some metals' were off by as large a share or more. A small shift whose initial- and final-state parts nearly cancel can be off by a larger one. A member with unlike atoms of an element gives the sort that its note names. Unless the quantity names an element, that atom can be of another element from one member to the next, as the one that binds comes first. Outside metals each face has its own zero, its vacuum level, so a change of binding energy between faces includes that of their potentials, and spectra wouldn't show it as it stands. Members can differ in their site and coverage, and their own records have the known errors."], "members": [{"member": "ZrCl4", "note": "3d5/2 of Zr in ZrCl4, bonded to 4 Cl, and to F of the surface; counted from free ZrCl4's Zr bonded to 4 Cl; its sort is unchecked against measurements", "r²SCAN": -0.66, "HSE06": -0.65, "PBEsol": -0.71}, {"member": "HfCl4", "note": "4f7/2 of Hf in HfCl4, bonded to 4 Cl, and to F of the surface; counted from free HfCl4's Hf bonded to 4 Cl; its sort is unchecked against measurements", "r²SCAN": -0.63, "HSE06": -0.62, "PBEsol": -0.68}], "agreement": {"margin": 0.1, "all methods": {"on_each_member's_sign": {"agree": 2, "disagree": 0}, "on_each_pair's_order": {"agree": 0, "disagree": 0, "too_close_to_tell": 1}}, "HSE06 against r²SCAN": {"on_each_member's_sign": {"agree": 2, "disagree": 0}, "on_each_pair's_order": {"agree": 0, "disagree": 0, "too_close_to_tell": 1}, "mean_difference": 0.01, "mean_absolute_difference_as_percent_of_the_mean_size": 1.6, "mean_absolute_difference_in_changes_between_members_as_percent_of_their_mean_size": null}, "PBEsol against r²SCAN": {"on_each_member's_sign": {"agree": 2, "disagree": 0}, "on_each_pair's_order": {"agree": 0, "disagree": 0, "too_close_to_tell": 1}, "mean_difference": -0.05, "mean_absolute_difference_as_percent_of_the_mean_size": 7.8, "mean_absolute_difference_in_changes_between_members_as_percent_of_their_mean_size": null}}}, {"quantity": "Cl 2p3/2 binding energy from the clean face's vacuum level, in eV", "methods_and_checks": ["Plane-wave PAW DFT in VASP 6.6.1, as the difference of total energies with and without a core hole, corrected on a surface for the hole's periodic images. Each functional takes the same structure, which r²SCAN+rVV10 in our DFT code relaxed, mostly from a learned potential's proposal. Each element's binding energies are tied to one measured line, so the functionals' agreement on their size shows little, and it's their changes between members that test them. The runs have a frozen core, and on our test molecules r²SCAN's 2p shifts of Al, Si, P and S were on average 6 to 7% larger than all-electron PySCF's, by up to 0.6 eV, and some metals' were off by as large a share or more. A small shift whose initial- and final-state parts nearly cancel can be off by a larger one. A member with unlike atoms of an element gives the sort that its note names. Unless the quantity names an element, that atom can be of another element from one member to the next, as the one that binds comes first. Outside metals each face has its own zero, its vacuum level, so a change of binding energy between faces includes that of their potentials, and spectra wouldn't show it as it stands. Members can differ in their site and coverage, and their own records have the known errors."], "members": [{"member": "ZrCl4", "note": "2p3/2 of Cl in ZrCl4, bonded to Zr; its sort is unchecked against measurements", "r²SCAN": 205.23, "HSE06": 205.24, "PBEsol": 205.21}, {"member": "HfCl4", "note": "2p3/2 of Cl in HfCl4, bonded to Hf; its sort is unchecked against measurements", "r²SCAN": 205.39, "HSE06": 205.4, "PBEsol": 205.36}], "agreement": {"margin": 0.1, "all methods": {"on_each_member's_sign": {"agree": 2, "disagree": 0}, "on_each_pair's_order": {"agree": 1, "disagree": 0}}, "HSE06 against r²SCAN": {"on_each_member's_sign": {"agree": 2, "disagree": 0}, "on_each_pair's_order": {"agree": 1, "disagree": 0}, "mean_difference": 0.01, "mean_absolute_difference_as_percent_of_the_mean_size": 0.0, "mean_absolute_difference_in_changes_between_members_as_percent_of_their_mean_size": 0.0}, "PBEsol against r²SCAN": {"on_each_member's_sign": {"agree": 2, "disagree": 0}, "on_each_pair's_order": {"agree": 1, "disagree": 0}, "mean_difference": -0.025, "mean_absolute_difference_as_percent_of_the_mean_size": 0.0, "mean_absolute_difference_in_changes_between_members_as_percent_of_their_mean_size": 6.2}}}]}